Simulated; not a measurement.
{"formula": "Sr2Ag5Zn12", "space_group": "R-3m", "property": "Bader charges", "method": {"name": "r²SCAN, with Bader's analysis of the density", "program": "our DFT code", "known_error": "In our tests on over 100 crystals, our DFT code's and VASP's mean charges of an element differed by 0.01 e in the median, and by about 0.3 e at most, in perchlorates, where our DFT code's match a calculation with all the electrons."}, "notes": ["Sites are numbered by element in the order of the structure's list, and are given only where an element's atoms differ by 0.05 e or more.", "A Bader charge is not an oxidation state: in a salt it's usually smaller, and in an alloy it also counts how the atoms share the space.", "Our own script averages the atoms' charges, and gives any maximum of the density on a bond between two like atoms of a non-metal or metalloid to those atoms.", "Electrons between the atoms, as in an electride, count as an atom's unless the density has a maximum there."], "values": {"mean_charges_e": {"Sr": 1.35, "Ag": -0.36, "Zn": -0.07}, "charges_of_unlike_sites_e": {"Ag1": -0.22, "Ag2": -0.46, "Zn1": -0.04, "Zn2": -0.11}, "mean_basin_volumes_Å3": {"Sr": 18.7, "Ag": 18.8, "Zn": 17.0}}, "structure": {"cell": {"a": 9.319, "c": 13.387}, "sites": [["Sr", "6c", 0, 0, 0.3417], ["Ag", "6c", 0, 0, 0.1024], ["Ag", "9d", 0.5, 0, 0.5], ["Zn", "18f", 0.2921, 0, 0], ["Zn", "18h", 0.1632, 0.8368, 0.4898]], "relaxed_in": "r²SCAN", "starting_structure": "a calculated one from the Alexandria database"}, "ground_state": {"method": "r²SCAN", "program": "our DFT code", "energy_above_hull_meV_per_atom": 55, "magnetic_order": "none"}, "run_times": {"this_property": ["Our DFT code, r²SCAN single point with Bader charges (19 atoms, 7×7×7 k-mesh): 26 s on 16 vCPUs (Intel Xeon)."]}}